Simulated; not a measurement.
{"formula": "Mg2Pd5Si", "space_group": "Pbam", "property": "Bader charges", "method": {"name": "r²SCAN, with Bader's analysis of the density", "program": "our DFT code", "known_error": "In our tests on over 100 crystals, our DFT code's and VASP's mean charges of an element differed by 0.01 e in the median, and by about 0.3 e at most, in perchlorates, where our DFT code's match a calculation with all the electrons."}, "notes": ["Sites are numbered by element in the order of the structure's list, and are given only where an element's atoms differ by 0.05 e or more.", "A Bader charge is not an oxidation state: in a salt it's usually smaller, and in an alloy it also counts how the atoms share the space.", "Our own script averages the atoms' charges, and gives any maximum of the density on a bond between two like atoms of a non-metal or metalloid to those atoms.", "Electrons between the atoms, as in an electride, count as an atom's unless the density has a maximum there."], "structure": {"cell": {"a": 5.433, "b": 10.541, "c": 4.081}, "sites": [["Mg", "4g", 0.1637, 0.1434, 0], ["Pd", "2b", 0, 0, 0.5], ["Pd", "4g", 0.1783, 0.3995, 0], ["Pd", "4h", 0.0778, 0.7323, 0.5], ["Si", "2d", 0, 0.5, 0.5]], "relaxed_in": "r²SCAN", "starting_structure": "a calculated one from the Alexandria database"}, "values": {"mean_charges_e": {"Mg": 1.61, "Pd": -0.77, "Si": 0.61}, "charges_of_unlike_sites_e": {"Pd1": -0.73, "Pd2": -0.8, "Pd3": -0.75}, "mean_basin_volumes_Å3": {"Mg": 5.2, "Pd": 18.9, "Si": 12.0}}, "ground_state": {"method": "r²SCAN", "program": "our DFT code", "energy_above_hull_meV_per_atom": 0, "magnetic_order": "none"}, "run_times": {"this_property": ["Our DFT code, r²SCAN single point with Bader charges (16 atoms, 378 k-points): 31 s on 16 vCPUs (Intel Xeon)."]}}